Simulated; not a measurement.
{"formula": "Pd2HfIn", "space_group": "Fm-3m", "property": "relaxed structure and ground state", "method": {"name": "optB88-vdW", "program": "VASP 6.6.1", "in_general": "The crystal is relaxed with density functional theory in VASP, a plane-wave PAW code, using optB88-vdW, a nonlocal van der Waals functional, with spin. DFT starts from a learned potential's guess (PET-MAD or PET-OMat) where that lies near the starting structure, and from the starting structure too where the guess goes far. A few collinear magnetic orders are tried wherever a moment survives, and the relaxation keeps the starting symmetry unless such an order lowers it. All this is at 0 K, for perfectly ordered crystals, without zero-point energy, spin–orbit coupling or a Hubbard U. VASP gives the energies, forces and stresses, and our own optimiser moves the atoms and the cell, with the stress corrected for the finite cutoff."}, "values": {"volume_Å3_per_atom": 17.81, "density_g_per_cm3": 11.8, "formation_energy_eV_per_atom": -0.676, "band_gap_eV": 0.0, "magnetic_order": "none"}, "structure": {"cell": {"a": 6.58}, "sites": [["Pd", "8c", 0.25, 0.25, 0.25], ["Hf", "4a", 0, 0, 0], ["In", "4b", 0.5, 0.5, 0.5]], "relaxed_in": "optB88-vdW", "starting_structure": "a calculated one from the Materials Cloud three-dimensional crystals database, as copied in the data set Massive Atomic Diversity", "before_relaxation": {"space_group": "Fm-3m", "cell": {"a": 6.502}, "sites": [["Pd", "8c", 0.25, 0.25, 0.25], ["Hf", "4a", 0, 0, 0], ["In", "4b", 0.5, 0.5, 0.5]]}}, "notes_on_the_results": {"notes": ["Relaxed Pd₂HfIn: space group Fm-3m, 4 atoms in the primitive cell, 17.81 Å³ per atom, 11.80 g/cm³", "Neighbours: Pd has 4 Hf at 2.85 Å, 4 In at 2.85 Å and 6 Pd at 3.29 Å. Hf has 8 Pd at 2.85 Å and 6 In at 3.29 Å. In has 8 Pd at 2.85 Å and 6 Hf at 3.29 Å.", "Formation energy: −0.676 eV per atom, from fcc Pd (space group Fm-3m, ferromagnetic in optB88-vdW, unlike the real metal), hcp Hf (space group P6_3/mmc) and tetragonal In (space group I4/mmm).", "Magnetism: no moments. No lower state came from starting with parallel spins.", "Band gap (optB88-vdW): none, so it is a metal. The density of states at the Fermi level, averaged over about 0.1 eV, is 0.61 per eV per atom."]}, "run_times": {"this_calculation": ["VASP, optB88-vdW single point, 3 runs (4 atoms, light settings): from 22 s (7×7×7 k-mesh) to 31 s (7×7×7 k-mesh, spin-polarised) on 16 vCPUs, summing to 81 s.", "The learned potential PET-OMat, finite-difference Hessian to precondition DFT's relaxation, 2 runs (4 atoms): 7 to 9 s each on 4 vCPUs (AMD EPYC).", "VASP, optB88-vdW relaxation, 2 runs (4 atoms, 3 steps): 64 s (7×7×7 k-mesh) and 1.9 min (12×12×12 k-mesh) on 16 vCPUs (Intel Xeon).", "VASP, optB88-vdW single point with band energies (4 atoms, 9×9×9 k-mesh, bands at 72 k-points): 44 s on 16 vCPUs (Intel Xeon).", "Together these used 83 vCPU-minutes."]}}